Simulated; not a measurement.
{"formula": "Hf2MoPd", "space_group": "P4/mmm", "property": "plasma frequency and Fermi velocity", "method": {"name": "r²SCAN", "program": "The DFT code and BoltzTraP2 26.3.1", "known_error": "In our tests on 28 metals, its plasma frequencies missed the measured ones by 13% in the median and were mostly too high, most of all in the magnets Fe and FeSn, at 1.7 and 2.6 times the measured."}, "notes": ["BoltzTraP2 interpolated the bands from 256 irreducible k-points. The sums over the Fermi surface are at 300 K, without spin–orbit coupling. The plasma frequency is Drude's, unscreened. All electrons are taken to have one mean free path λ, which isn't calculated. Correlations that make electrons heavier are left out."], "caution": "The crystal's structure or ground state is in some doubt; see the notes after the results.", "structure": {"cell": {"a": 3.324, "c": 6.538}, "sites": [["Hf", "2g", 0, 0, 0.241], ["Mo", "1c", 0.5, 0.5, 0], ["Pd", "1d", 0.5, 0.5, 0.5]], "relaxed_in": "r²SCAN", "starting_structure": "a calculated one from the Open Quantum Materials Database"}, "values": {"plasma_frequency_eV": 4.7, "rms_fermi_velocity_1e5_m_per_s": 5.0, "resistivity_times_mean_free_path_1e-16_ohm_m2": 12.1, "lowest_plasma_frequency_eV": 4.07, "highest_plasma_frequency_eV": 4.99, "resistivity_times_mean_free_path_along_best_axis_1e-16_ohm_m2": 10.5, "resistivity_times_mean_free_path_along_worst_axis_1e-16_ohm_m2": 17.6}, "ground_state": {"method": "r²SCAN", "program": "dft", "energy_above_hull_meV_per_atom": 0, "magnetic_order": "none"}, "notes_on_the_results": {"notes": ["The plasma frequency is 4.99 eV in the ab plane and 4.07 along c, with a root mean square of 4.70. On their own k-mesh, these sums have 0.61 states per eV and atom at the Fermi level.", "The resistivity times λ is 10.5 × 10⁻¹⁶ Ω m² in the ab plane and 17.6 along c, with a harmonic mean of 12.1.", "The remaining notes are on the crystal's structure and ground state.", "Learned potentials relaxed some other structures of this formula and put them higher, and DFT didn't calculate them, so one may still be lower."]}, "run_times": {"this_property": ["r²SCAN single point with band energies, 3 runs (4 atoms, 576 k-points): from 9 s (bands at 108 k-points) to 19 s (bands at 256 k-points) on 4 vCPUs (AMD EPYC), summing to 42 s.", "BoltzTraP2, band interpolation and Boltzmann transport, 2 runs (4 atoms, 5 bands): 7 s (256 irreducible k-points) and 8 s (108 irreducible k-points) on 4 vCPUs (AMD EPYC).", "Together these used 3.8 vCPU-minutes."]}}